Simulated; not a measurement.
{"formula": "Rb2Rh2USe6", "space_group": "C2/m", "property": "magnetic ordering temperature, exchange couplings and magnons", "method": {"name": "r²SCAN+rVV10 fit to collinear orders' energies, with a classical Monte Carlo", "program": "The DFT code and UppASD 6.0.2", "known_error": "Our tests had too few crystals with such spins to give its error."}, "notes": ["The couplings are from the energies of collinear orders, with the relaxed crystal held. 10 runs were made, in cells of up to 22 atoms. The k-meshes have 32 to 45 points.", "The Curie–Weiss temperature is much rougher than an ordering temperature, and can have the wrong sign where couplings compete.", "With the same couplings, quantum spins S would have mean-field and Curie–Weiss temperatures (S + 1)/S times as large as these classical ones.", "The remaining notes are on the crystal's structure and ground state.", "A partly filled 5f shell has several states in r²SCAN, and a calculation can end in one that is up to 0.1 eV per atom above the lowest, with another gap and another ranking of the magnetic orders.", "The ground state's moments on uranium are the spins alone, without the orbital moments that spin–orbit coupling brings. The real moments on uranium, and their order, may be quite different, or they may vanish.", "r²SCAN puts the filled 5f levels of uranium too high and the empty ones too low, so the real gap may be much wider than r²SCAN's.", "The ground state's band edges weren't searched for again with spin–orbit coupling, so its gap with that may be too wide. The ground state's two gaps alone don't show whether spin–orbit coupling has inverted the bands.", "With spin–orbit coupling a gap in r²SCAN+rVV10 is usually too narrow, unless the bands are inverted, so it needn't be nearer the real one than the gap without.", "r²SCAN+rVV10 can choose the wrong magnetic order, or give one to a crystal that really has none."], "caution": "Some of these results are doubtful; see the notes after them.", "values": {"neel_temperature_K": null}, "structure": {"cell": {"a": 6.366, "b": 11.407, "c": 8.407, "beta": 103.38}, "sites": [["Rb", "4g", 0, 0.1561, 0], ["Rh", "4h", 0, 0.3347, 0.5], ["U", "2c", 0, 0, 0.5], ["Se", "4i", 0.3175, 0, 0.316], ["Se", "8j", 0.2356, 0.1843, 0.6801]], "relaxed_in": "r²SCAN+rVV10", "starting_structure": "a calculated one from the Alexandria database"}, "ground_state": {"method": "r²SCAN+rVV10", "program": "dft", "energy_above_hull_meV_per_atom": 29, "magnetic_order": "antiferromagnetic"}, "notes_on_the_results": {"notes": ["Because of the f moments of U, none of the figures below is given as a value.", "They are fitted to E = −Σ J e·e over pairs of unit vectors, so a positive J favours parallel spins. There are 4 couplings, out to 9.3 Å, which take in those of longer bonds. Of the couplings, 2 are too small to tell from none, and taken as none. The fit misses the energies by 0.02 meV per spin, where those energies span 4.1 meV per spin. The spins are U 2.0 μB, by the orders' net moments. Spin–orbit coupling is left out, and the functional describes the f moments of U badly, so what follows may be far from the truth.", "The chief couplings in meV, each with the first atom's number of such neighbours and how their spins lie: U–U −1.99 (2 at 6.37 Å, opposed), −0.06 (4 at 6.53 Å, half opposed).", "All of one atom's couplings add up to: U +3.98 meV. In such a sum each counts as positive where it favours this order. In the model, parallel spins lie 4.1 meV per spin above this order, with the structure held.", "In the model this order is stable against every small turn, so no spiral, canting or other order lies lower.", "In a classical Monte Carlo (UppASD) it orders at 0.45 K, against 15 K in mean field. Its couplings of over a twentieth of the strongest join the spins only into chains. The Monte Carlo's figure then rests on what little holds the order together, and on the shape of the sample that was simulated, so it isn't given as a value. Whether and where the real crystal orders would also depend on quantum fluctuations and on the anisotropy, which is left out. The Curie–Weiss temperature is −16 K for these classical spins.", "Magnons, by UppASD's linear spin-wave theory without anisotropy: their band is 4.1 meV wide, and long waves travel at 3.9 km/s in the fastest direction. The long waves' speed in the slowest direction couldn't be settled."]}, "run_times": {"this_property": ["r²SCAN+rVV10 single point, 10 runs (22 atoms, spin-polarised): from 16 s (40 k-points) to 74 s (45 k-points) on 16 vCPUs, summing to 7.5 min.", "UppASD, classical Heisenberg Monte Carlo temperature scan with the model's ground state and spin waves (2 spins and 6 couplings per cell, supercells of some thousands of spins): 23 s on 16 vCPUs (Intel Xeon).", "Together these used 2.1 vCPU-hours."]}}